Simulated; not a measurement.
{"formula": "Cu2CdSnTe2S2", "space_group": "Fmm2", "property": "point defect", "of": {"defect": "Al on Sn's site"}, "method": {"name": "r²SCAN+rVV10 supercell at one k-point, searched from several starting structures in PBEsol, corrected for its size, and set against HSE06's band edges", "program": "VASP 6.6.1, with our DFT code for the band edges and the permittivity, and pydefect 0.10.1 for the correction", "known_error": "Twenty-four acceptors' levels were 0.26 eV from measured ones on average, and mostly too deep; formation energies were 0.5 eV off for Schottky and Frenkel pairs, nearly all in halides, and a like calculation of neutral oxygen vacancies was 0.8 eV off; those tests had no host whose gap r²SCAN closes."}, "notes": ["Charges from +1 to −1 were calculated, in a supercell of 48 atoms whose images lie 11.0 Å apart. There, at one mean-value k-point, away from Γ, VASP relaxed eight defect structures with PBEsol, and then, with r²SCAN+rVV10, the best at each charge that the defect held. A relaxation stops, often at its first step in the second functional, once it is predicted to gain under 4 meV more in the first or 8 meV in the second, and that gain is counted. One that runs out of steps may have up to 50 meV left. The size correction (after Kumagai and Oba) uses a static permittivity of 12.0 to 13.9 by axis, from our DFT code's perturbation theory with r²SCAN. That functional gives this crystal a direct gap of only 0.06 eV, so the permittivity is a rough one, from a coarse k-mesh that avoids the points of high symmetry.", "The remaining notes are on the crystal's structure and ground state.", "r²SCAN+rVV10 puts Cu's and Ag's filled d levels too high, so such a compound's gap is typically 0.6 to 1.1 eV too narrow, and can close."], "caution": "Some of these results are doubtful; see the notes after them.", "structure": {"cell": {"a": 8.31, "b": 8.333, "c": 11.581}, "sites": [["Cu", "8b", 0.25, 0.25, 0], ["Cd", "4a", 0, 0, 0.2059], ["Sn", "4a", 0, 0, 0.7189], ["Te", "8c", 0, 0.247, 0.3694], ["S", "8d", 0.2372, 0, 0.5879]], "relaxed_in": "r²SCAN+rVV10", "starting_structure": "a calculated one from the Open Quantum Materials Database"}, "values": {"host_band_gap_eV": 0.56, "stable_charges": [0, -1], "transition_levels": [{"charges": "0/-1", "above_valence_band_eV": 0.03, "below_conduction_band_eV": 0.53, "kind": "shallow acceptor"}], "formation_energy_with_fermi_level_at_valence_band_top_eV": {"0": 1.01, "-1": 1.04}, "formation_energy_with_fermi_level_in_mid_gap_eV": 0.76, "growth_for_these_energies": {"favours_the_defect": "most", "chemical_potentials_from_elements_at_0_K_eV": {"Al": -2.29, "Sn": -0.35}, "in_equilibrium_with": ["the phases into which the crystal would decompose, in its place", "solid SnTe from the Materials Project", "solid Cu₃SnS₄ from Alexandria", "solid Cu₅Sn₂Te₇ from the Materials Project", "solid CuAlS₂ from the Materials Project"]}}, "ground_state": {"method": "r²SCAN+rVV10", "program": "our DFT code", "energy_above_hull_meV_per_atom": 58, "magnetic_order": "none"}, "notes_on_the_results": {"notes": ["Aligned by the mean electrostatic potential, HSE06's valence-band top lies 0.43 eV below r²SCAN+rVV10's, and its conduction-band bottom 0.09 eV above r²SCAN+rVV10's, whose gap is 0.04 eV with the supercell's settings. Since its bands meet or nearly do, r²SCAN+rVV10's edges needn't be the same states as HSE06's, so whatever rests on them is rough. Spin–orbit coupling is left out, and may narrow that gap by up to a few tenths of an eV. Unless it is said below, a deep level stays put while those edges move, so its depth changes by that edge's shift.", "The level (0/−1) is shallow: no deeper state of its hole was found by a search that began in PBEsol, and a hydrogen-like model with a calculated band mass of 0.37 free-electron masses binds it by roughly 0.03 eV.", "At a charge of −1, it has 2 S at 2.29 Å and 2 Te at 2.59 Å, where Sn had 2 S at 2.49 Å and 2 Te at 2.73 Å.", "These energies put the crystal 58 meV per atom above its competing phases of other formulas, so it is taken as level with them, which narrows the chemical potentials' range or fixes them.", "No growth is in equilibrium with so unstable a crystal. Its own atoms' chemical potentials are on average 0.06 eV higher than those that are used, and one element's may be many times that, which would shift the formation energies, but not the levels.", "With so narrow a gap in r²SCAN the bands are far from parabolic, so the band mass is rough, and so is a shallow level's depth. Only the nearest neighbours are listed, so longer bonds may be left out."]}, "run_times": {"this_property": ["Our DFT code, r²SCAN single point, 2 runs (8 atoms): 5 s (4×4×4 k-mesh) and 51 s (432 k-points) on 4 vCPUs.", "Our DFT code, r²SCAN single point with band energies, 4 runs (8 atoms): from 8 s (5×5×5 k-mesh, bands at 4 k-points) to 50 s (245 k-points, bands at 183 k-points) on 4 vCPUs, summing to 96 s.", "Our DFT code, HSE06 single point with band energies, 2 runs (8 atoms, 75 k-points): 56 s (bands at 4 k-points) and 86 s (bands at 2 k-points) on 16 vCPUs.", "Our DFT code, HSE06 single point (8 atoms, 75 k-points): 65 s on 16 vCPUs (Intel Xeon).", "Our DFT code, r²SCAN DFPT permittivity and Born charges with their ground state (8 atoms, 45 k-points): 9.7 min on 4 vCPUs (Intel Xeon Platinum 8488C).", "Our DFT code, r²SCAN DFPT Γ-point phonons with their ground state (8 atoms, 45 k-points): 7.8 min on 16 vCPUs (AMD EPYC).", "pydefect, finite-size charge corrections, 7 runs: 2 to 3 s each on 4 vCPUs (Intel Xeon), summing to 15 s.", "Its runs, timed or not, include those on the perfect crystal, and any on an element, but not those behind its hull of competing phases."]}}